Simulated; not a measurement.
{"formula": "Ni4S", "space_group": "P-42_1c", "property": "orbital make-up of the electronic states", "method": {"name": "r²SCAN, with Löwdin's projections of the states", "program": "our DFT code", "known_error": "In our tests on 61 crystals, our DFT code and VASP agreed within 0.05 eV on a centre and 1 point on a share nine times in ten, but another choice of orbitals often changes a share by 10 to 60% of itself, and typically moves a centre by 0.1 eV, or by 0.3 for an early metal's d and 0.7 for a metal's p."}, "notes": ["Our DFT code projects the states on free atoms' orbitals, made orthogonal by Löwdin's method, and our own script averages over energy, so counts and shares are approximate.", "A shell's centre is the mean energy of the middle 80% of its filled states, over all its element's atoms, and its marks are the means around their 10% and 90% points. Its count includes its share of the bonds, so a formally empty shell has one too.", "Energies are from the Fermi level, and states are counted down to −12 eV, or −17 for S 3p. A shell may have gaps between its marks, so its centre is a mean and needn't be a level. Weight in a distant band can pull a mark far out, and the centre too.", "Densities of states are of both spins, and are converged to about 5%, except beside narrow peaks and in dips. Those at the Fermi level are averaged over about 0.1 eV, so beside a steep edge they take in its tail.", "The rest of the states lies in shells that aren't named, such as most elements' outer s, or in no orbital, as between the atoms. Most metals' empty p shells aren't projected on, so their neighbours' counts and shares take in part of that weight."], "structure": {"cell": {"a": 4.644, "c": 5.047}, "sites": [["Ni", "8e", 0.1391, 0.2606, 0.3406], ["S", "2a", 0, 0, 0]], "relaxed_in": "r²SCAN", "starting_structure": "a calculated one from the Alexandria database"}, "values": {"filled_shells": {"Ni 3d": {"electrons_per_atom": 8.9, "centre_eV": -1.92, "lower_mark_eV": -3.8, "upper_mark_eV": -0.5}, "S 3p": {"electrons_per_atom": 4.4, "centre_eV": -7.54, "lower_mark_eV": -8.8, "upper_mark_eV": -4.1}}, "states_at_the_fermi_level_per_eV_per_atom": 0.72, "mean_states_per_eV_per_atom_in_ranges_from_the_fermi_level": {"−1.5 to 0 eV": 1.96, "−0.3 to 0 eV": 1.16, "0 to 0.3 eV": 0.67, "0 to 1.5 eV": 0.31}, "shares_at_the_fermi_level_percent": {"Ni 3d": 88, "S 3p": 6, "the rest": 6}, "states_at_the_fermi_level_per_eV_per_atom_of_its_element": {"Ni 3d": 0.8, "S 3p": 0.22}}, "ground_state": {"method": "r²SCAN", "program": "our DFT code", "energy_above_hull_meV_per_atom": 106, "magnetic_order": "none"}, "notes_on_the_results": {"notes": ["Within 1.5 eV of the Fermi level the density of states, per eV and atom and averaged over about 0.1 eV, is highest (2.74) at −0.80 eV. It stays above half of that from −2.48 to −0.23 eV, which reaches beyond those 1.5 eV. Within 1.5 eV of the Fermi level it is lowest (0.072) at +0.90 eV."]}, "run_times": {"this_property": ["Our DFT code, r²SCAN single point with density of states (10 atoms, 448 k-points, 2,548-point k-mesh for the density of states): 23 s on 16 vCPUs (AMD EPYC)."]}}